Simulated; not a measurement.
{"step": "Rh(CH2CHCH2)3* → Rh(CH2CHCH2)2(CH2CHCH)* + H*", "covered_by": "NH*, 14 in the cell, or 7.9 a nm²", "face": "Rh(211)", "about": "Part of a network of reactions for the thermal atomic layer deposition of Rh on itself. The slab was cut from the crystal at rev-vdW-DF2's lattice (a = 3.811 Å), and is 8.4 Å thick, with its lowest 50% of atoms held. It has (111) terraces three atoms wide, between (100) steps. In rev-vdW-DF2's tests of this slab with Cl, CO and an adatom, a finer k-mesh than the energies' moved an energy of adsorption by up to 0.02 eV (1.3%), a wider cell (where the site was the same) by 0.006 eV (0.4%), and more held layers by 0.03 eV (1.7%), where the percentages are of those energies' mean size. The clean slab has no moment in rev-vdW-DF2, but r²SCAN+rVV10 has a magnetic state that is 2 meV an atom lower, which isn't used.", "method": "Plane-wave PAW DFT in our DFT code. rev-vdW-DF2 made the structures and vibrations, from starts that learned potentials proposed, and r²SCAN+rVV10, optB88-vdW and RPBE are single points on those structures. optB88-vdW is close kin to rev-vdW-DF2, so their agreement shows little. RPBE has no dispersion, so it binds large fragments too weakly, to the slab and to each other. A star marks what is adsorbed. Energies are electronic, with no zero-point energy unless they say so. PET-MAD ran with D3 dispersion. The slab is Rh120, with its lowest 60 atoms held, in a cell of 1.78 nm² by 25 Å, with a dipole correction. Its k-mesh is 2×2 shifted for structures and 2×2 shifted for energies, which are extrapolated from a Gaussian smearing of 0.2 eV. Each energy had a search for lower electronic states. rev-vdW-DF2's also tested for a magnet, and the other methods have spin only where it found one. In a bond or a structure the slab's atoms are marked (s) and the layer's (l), and z is from the slab's highest atom under the layer alone. Atoms count as bonded within 1.22 times the sum of their covalent radii plus 0.1 Å, and hollows of different stacking aren't told apart. Wavenumbers are with the slab held still, so by the reduced mass the stretch of a bond to one of its atoms is too low, by up to about half where that atom is much the lighter. The layer is held still too, so the stretch of a heavy atom's bond to one of its light atoms can be several times too low. The layer's copies are spectators, and whatever the equation names is added to them. Every structure has that same count, which stay whole on the slab but are arranged anew, and its energy is taken against the layer alone, as its own search arranged it, which needn't be the lowest way. What is added can squeeze the spectators into the rest of a small cell, which can cost more than on a wide face at this coverage. Only a metal atom that is added, bare or in a complex, may bond to spectators, and not if one of its ligands is their like. Any other bond to one counts as another species, and so as another step. Whether such a layer would form, or last at a process's temperature, isn't tested here. Each reactant and product is at its lowest found, in a cell of its own with the whole layer. But Rh(CH2CHCH2)3* was sought by landing the free molecule, so a lower form may lie behind a barrier. A path may pass through such a form, and the values still count from the given one.", "the_layer_alone_in_rev-vdW-DF2": {"copies_by_their_bonds": {"N to 3 Rh": 10, "N to 4 Rh": 4}}, "search": "The learned potential PET-MAD began 18 scans and 40 guesses with the bonds half made, tried tops in 80 further arrangements of the spectators, and refined the lowest. DFT tried 2 of its lowest paths, and a lower one may exist. Moves between sites, of the spectators too, are taken to be faster than the step.", "known_errors": ["Against 15 barriers of small molecules on Ru, Rh, Ir and NiAl, derived from measurements (three are those of functionals that match molecular beams, one of them RPBE), the mean absolute error was 0.41 eV (46% of the mean size) in rev-vdW-DF2, 0.50 (55%) in r²SCAN+rVV10, 0.35 (39%) in optB88-vdW and 0.16 (18%) in RPBE. On average rev-vdW-DF2 put the 7 from the gas 0.56 eV (77%) too low, the 5 splittings on the surface 0.29 eV (31%) too low and the 3 recombinations 0.28 eV (22%) too high. In rev-vdW-DF2, 29 differences between them of over 0.2 eV (0.87 on average) were 58% off, and 86% had the right sign. So rev-vdW-DF2 missed our pass mark (0.2 eV and 25%, with differences under 50% off and 85% right in sign). RPBE met it. Trends between faces are barely tested. No measured case had a halogen, a precursor or a large ligand, or was on Mo or a silicide.", "In all 26 whole reactions that were checked against tabulated enthalpies (of metal halides, carbonyls and RuO₄), all four methods put the way from the gaseous precursor to the film too far uphill, by a mean 1.6 to 1.9 eV a molecule (47% to 57% of the mean size). Their spread doesn't show this error, and how it's shared among the steps is unknown.", "That check is of clean faces. Among spectators only two values were checked, water's binding among O on Ru and CO's barrier to burning among O on Rh (with 0.44 of a layer, against the measured 0.5), and the mean absolute error was 0.18 eV (20% of the mean size) in rev-vdW-DF2, 0.33 (37%) in r²SCAN+rVV10, 0.18 (21%) in optB88-vdW and 0.27 (30%) in RPBE. These are too few for a pass.", "A lower arrangement may exist. A fragment that is no step's reactant has seldom had such a start.", "Of 161 random states and tops on covered faces, a search twice as long from another seed found one lower by over 0.1 eV for 29 (18%), by 1.12 eV at most, and only a higher one for 25. It found one for 1 of the 2 that had none.", "In 14 random cases with no spin in the narrower cells, VASP's r²SCAN+rVV10 gave the saddles' heights over their two ends within 0.008 eV of this program's on average (1.0% of their mean size), and 0.04 eV at worst."], "outcome": "The top is a saddle that was converged on DFT's forces, with a negative curvature along its mode. DFT relaxations from its two sides gave the structures before and after it. Those could stop at 0.05 eV/Å, so either may be a shelf and no true minimum.", "top_above_the_reactants_eV": {"covered": {"rev-vdW-DF2": 1.12, "r²SCAN+rVV10": 1.06, "optB88-vdW": 1.28, "RPBE": 1.38, "range": "0.32 eV, 26% of their mean size (0.22 eV without RPBE)"}, "clean": {"rev-vdW-DF2": 0.48, "r²SCAN+rVV10": 0.53, "optB88-vdW": 0.54, "RPBE": 0.63}}, "top_above_the_free_molecule_eV": {"covered": {"rev-vdW-DF2": -0.59, "r²SCAN+rVV10": -1.18, "optB88-vdW": -0.58, "RPBE": 2.41, "range": "3.59 eV, 302% of their mean size (0.60 eV without RPBE)", "signs": "differ, but only by RPBE's"}, "clean": {"rev-vdW-DF2": -3.81, "r²SCAN+rVV10": -4.45, "optB88-vdW": -3.62, "RPBE": -1.06}}, "rise_of_the_top_from_the_clean_face_eV": {"rev-vdW-DF2": 3.23, "r²SCAN+rVV10": 3.28, "optB88-vdW": 3.04, "RPBE": 3.46, "range": "0.42 eV, 13% of their mean size (0.24 eV without RPBE)", "signs": "agree"}, "entrance": "PET-MAD pressed the molecule through the layer onto the slab and lifted it off in several ways, and DFT relaxed only the highest point of the lowest one or two, with the height of its centre held and springs that keep its bonds from stretching far, which can raise it. A point whose layer then moved by over 0.8 Å is passed over, so the easiest way in may be lower. It lay 2.9 Å from the slab, and at -0.04 eV against the free molecule in rev-vdW-DF2. So no clear barrier over the gas was seen, but the potential may hide one further in.", "rates": {"about": "By transition-state theory, at kT/h over the highest in free energy of the top and the two sides, with no tunnelling, diffusion or count of equivalent paths. Where two fragments meet, a constant is per site, and is to be multiplied by both coverages. The adsorbate's atoms vibrate harmonically on a rigid slab, with imaginary modes and those under 50 cm⁻¹ raised to that, which understates the entropy of what is loosely bound. They leave out the layer's own vibrations and the entropy of its arrangements. The products apart have no energy here, so no rise to them is counted.", "°C": [200, 300, 400], "forward": {"rev-vdW-DF2_zero_point_change_to_the_top_eV": -0.21, "rev-vdW-DF2_prefactor_over_the_top_at_300_°C_per_s": "5.6e+12", "log10_rate_constant_per_s": {"rev-vdW-DF2": [3.0, 4.7, 6.0], "r²SCAN+rVV10": [3.6, 5.3, 6.5], "optB88-vdW": [1.2, 3.3, 4.8], "RPBE": [0.2, 2.4, 4.0], "range": [3.4, 2.9, 2.5], "range_without_RPBE": [2.4, 2.0, 1.7]}}, "from_the_gas": {"about": "Of an ideal gas that is trapped at every collision, and then either leaves or takes this step, on 15 sites a nm². It assumes a free way to where the path begins, which may be a ready hole in the layer, so the real chance may be orders of magnitude lower.", "collisions_per_site_and_s_at_10_Pa": [5400.0, 4900.0, 4500.0], "log10_chance_per_collision_if_the_way_in_is_free": {"rev-vdW-DF2": [0.0, -0.4, -1.2], "r²SCAN+rVV10": [0.0, 0.0, 0.0], "optB88-vdW": [0.0, -0.5, -1.2], "RPBE": [-30.8, -26.6, -23.6], "range": [30.8, 26.6, 23.6], "range_without_RPBE": [0.0, 0.5, 1.2]}}}, "in_rev-vdW-DF2": {"apart": {"Rh(CH2CHCH2)3*": "Rh to 5 Rh; C to 1 Rh (×6)"}, "along_the_path": {"before": {"eV_against_the_top_on_the_structures_mesh": -1.13, "parting_C10–H12_Å": 1.1, "bonded": "Rh to 5 Rh; C to 1 Rh (×6)"}, "top": {"eV_against_the_top_on_the_structures_mesh": 0.0, "parting_C10–H12_Å": 1.56, "bonded": "Rh to 5 Rh; C to 1 Rh (×5); C to 2 Rh; H to 2 Rh"}, "after": {"eV_against_the_top_on_the_structures_mesh": -0.39, "parting_C10–H12_Å": 2.85, "bonded": "Rh to 5 Rh; C to 1 Rh (×5); C to 2 Rh; H to 2 Rh"}}, "at_the_top": {"bonds_to_the_slab_Å": {"Rh1–Rh(s)": [2.57, 2.79, 2.86, 2.92, 2.93], "C5–Rh(s)": [2.26], "C7–Rh(s)": [2.12], "C10–Rh(s)": [1.98, 2.2], "H12–Rh(s)": [1.77, 1.87], "C13–Rh(s)": [2.13], "C21–Rh(s)": [2.2], "C23–Rh(s)": [2.16]}, "own_bonds_Å": {"Rh1–C2": 2.18, "C2–C5": 1.49, "C5–C7": 1.42, "C10–C13": 1.49, "Rh1–C15": 2.08, "C13–C15": 1.48, "Rh1–C18": 2.1, "C18–C21": 1.47, "C21–C23": 1.41}, "bader_charge_e": -0.5, "bader_charges_e": {"Rh1": 0.32, "C2": -0.08, "C5": -0.05, "C7": -0.1, "C10": -0.22, "C13": -0.08, "C15": -0.07, "C18": -0.07, "C21": -0.08, "C23": -0.1}, "work_function_eV": {"the_layer_alone": 3.48, "with_it": 3.72}, "wavenumbers_cm-1": "728i 75 96 123 138 145 162 192 208 221 238 262 286 304 337 354 385 394 423 438 453 506 513 542 618 674 677 688 700 739 746 788 832 864 870 871 910 918 921 937 993 1009 1023 1047 1071 1079 1102 1120 1155 1169 1209 1213 1235 1263 1346 1360 1383 1395 1404 1444 1464 2862 2906 2916 2918 2924 2974 2975 2979 2993 3014 3048 3055 3077 3095", "to_the_nearest_spectators_Å": ["H3–H(l) 1.89", "H11–H(l) 2.18", "H20–H(l) 2.32"], "structure_Å": "Rh1 0.00 0.00 0.75; C2 1.75 0.30 2.02; H3 2.01 1.37 1.97; H4 1.33 0.09 3.02; C5 2.96 -0.54 1.85; H6 2.78 -1.61 1.98; C7 4.28 -0.12 2.12; H8 4.46 0.93 2.39; H9 5.00 -0.84 2.52; C10 -0.20 -3.76 0.55; H11 0.48 -4.42 1.13; H12 0.70 -2.76 -0.24; C13 -0.91 -2.70 1.32; H14 -1.65 -3.17 2.00; C15 -0.13 -1.65 2.00; H16 -0.63 -1.31 2.93; H17 0.90 -1.97 2.23; C18 -0.76 1.29 2.22; H19 -0.64 0.76 3.18; H20 -0.13 2.19 2.22; C21 -2.17 1.60 1.94; H22 -2.46 2.66 1.99; C23 -3.21 0.64 1.97; H24 -4.25 0.96 2.10; H25 -2.99 -0.37 2.31; Rh(s) -0.59 1.31 -1.72; Rh(s) -0.07 -1.25 -1.73; Rh(s) 1.81 0.43 -1.02; Rh(s) -2.13 -1.77 -0.16; Rh(s) -2.65 0.91 -0.09; Rh(s) 4.25 -0.35 0.01; Rh(s) 0.39 -3.90 -1.56; Rh(s) -1.79 -4.53 -0.34; Rh(s) 2.34 -2.11 -0.88; H(l) 2.01 3.24 1.70; H(l) 1.39 -6.38 0.87; H(l) -0.73 4.00 0.89"}}, "notes": ["The two faces' tops are bound in unlike ways, so their difference includes a change of path.", "In RPBE the reactant lies above the free molecule at this structure, so barriers and rates from that state mean little there."], "doubts": ["Some of these results are doubtful; see the notes after them."], "notes_on_the_results": {"doubts": ["In rev-vdW-DF2 1 of 5 starts of Rh(CH2CHCH2)3* didn't stay as they were. The lowest of those became Rh(CH2CHCH2)2* + CH2CHCH2*, 0.60 eV above the given state, which may be short-lived.", "In rev-vdW-DF2 2 of 4 starts of Rh(CH2CHCH2)3* on the clean face didn't stay as they were. The lowest of those became Rh(CH2CHCH2)2* + CH2CHCH2*, 0.73 eV below the given state, which may be short-lived.", "On PET-MAD 13 of 112 starts of Rh(CH2CHCH2)3* on the clean face broke up, so it may split as it lands. Its state is only the lowest that stayed whole."]}, "run_times": ["a search for a fragment's layers with the learned potential PET-MAD (200 atoms): 6,459 s on 16 vCPUs (Intel Xeon).", "anneals by molecular dynamics, and relaxations with a learned potential, and not DFT (148 atoms): 104 s on one shared H100.", "relaxations with a learned potential, and not DFT (148 atoms): 1 s on one shared H100.", "rev-vdW-DF2 relaxation of a slab in our DFT code, 5 runs (148 atoms): 178 to 219 s each on 16 vCPUs (AMD EPYC).", "rev-vdW-DF2 single point on a slab in our DFT code, with a search for lower electronic states, 3 runs (148 to 173 atoms): 102 to 581 s each on 16 vCPUs (AMD EPYC, Intel Xeon).", "a search for a fragment's poses with the learned potential PET-MAD (145 atoms): 4,305 s on 16 vCPUs (Intel Xeon).", "a search for a step's saddles with the learned potential PET-MAD, 2 runs (145 to 173 atoms): 2,064 to 3,057 s each on 16 vCPUs (AMD EPYC).", "a search for a fragment's poses among spectators with the learned potential PET-MAD (173 atoms): 3,968 s on 16 vCPUs (Intel Xeon).", "rev-vdW-DF2 search for a saddle and its ends in our DFT code, with the learned potential PET-MAD choosing the steps (173 atoms): 4,161 s on 16 vCPUs (Intel Xeon).", "r²SCAN+rVV10 single point on a slab in our DFT code, with a search for lower electronic states, 2 runs (148 to 173 atoms): 322 to 435 s each on 16 vCPUs (AMD EPYC).", "optB88-vdW single point on a slab in our DFT code, with a search for lower electronic states, 2 runs (148 to 173 atoms): 117 to 167 s each on 16 vCPUs (AMD EPYC, Intel Xeon).", "RPBE single point on a slab in our DFT code, with a search for lower electronic states, 2 runs (148 to 173 atoms): 103 to 142 s each on 16 vCPUs (Intel Xeon).", "rev-vdW-DF2 force constants of an adsorbate by finite differences in our DFT code, 5 runs (173 atoms): 1,556 to 3,632 s each on 16 vCPUs (AMD EPYC, Intel Xeon)."]}